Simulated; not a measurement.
{"formula": "Cs2NaTlF6", "space_group": "Fm-3m", "property": "orbital make-up of the electronic states", "method": {"name": "r²SCAN, with Löwdin's projections of the states", "program": "our DFT code", "known_error": "In our tests on 61 crystals, our DFT code and VASP agreed within 0.05 eV on a centre and 1 point on a share nine times in ten, but another choice of orbitals often changes a share by 10 to 60% of itself, and typically moves a centre by 0.1 eV, or by 0.3 for an early metal's d and 0.7 for a metal's p."}, "notes": ["Our DFT code projects the states on free atoms' orbitals, made orthogonal by Löwdin's method, and our own script averages over energy, so counts and shares are approximate.", "A shell's centre is the mean energy of the middle 80% of its filled states, over all its element's atoms, and its marks are the means around their 10% and 90% points. Its count includes its share of the bonds, so a formally empty shell has one too.", "What a shell has below the lowest energy that is counted, as in the 2s bands of N, O and F, is left out, so its count can be short.", "Energies are from the valence-band top, and states are counted down to −12 eV, or −17 for Cs 5p and Tl 6s. A shell may have gaps between its marks, so its centre is a mean and needn't be a level. Weight in a distant band can pull a mark far out, and the centre too.", "The shares of the highest filled and the lowest empty state are means over any states that are degenerate with them. Those within 0.3 eV can differ, since a flatter band nearby can outweigh that state.", "The rest of the states lies in shells that aren't named, such as most elements' outer s, or in no orbital, as between the atoms. Most metals' empty p shells aren't projected on, so their neighbours' counts and shares take in part of that weight.", "The empty d shell of Cs isn't projected on, so the other atoms' shares take in part of that weight.", "These states are calculated without spin–orbit coupling, which would split Cs 5p and Tl 6p.", "The remaining notes are on the crystal's structure and ground state.", "The gap of a halide in r²SCAN is typically 25 to 35% too narrow, by our tests."], "values": {"filled_shells": {"Cs 5p": {"electrons_per_atom": 5.9, "centre_eV": -4.3, "lower_mark_eV": -4.5, "upper_mark_eV": -3.0}, "Tl 6s": {"electrons_per_atom": 0.6, "centre_eV": -4.17, "lower_mark_eV": -4.5, "upper_mark_eV": -4.0}, "Tl 6p": {"electrons_per_atom": 0.6, "centre_eV": -2.4, "lower_mark_eV": -4.5, "upper_mark_eV": -1.4}, "F 2p": {"electrons_per_atom": 5.7, "centre_eV": -0.87, "lower_mark_eV": -2.7, "upper_mark_eV": -0.3}}, "shares_within_0.3_eV_of_the_valence_band_top_percent": {"F 2p": 90, "the rest": 10}, "shares_within_0.3_eV_of_the_conduction_band_bottom_percent": {"Tl 6s": 41, "F 2p": 27, "the rest": 31}, "shares_of_the_highest_filled_state_percent": {"F 2p": 90, "the rest": 10}, "shares_of_the_lowest_empty_state_percent": {"Tl 6s": 38, "F 2p": 24, "the rest": 38}}, "structure": {"cell": {"a": 8.99}, "sites": [["Cs", "8c", 0.25, 0.25, 0.25], ["Na", "4a", 0, 0, 0], ["Tl", "4b", 0.5, 0.5, 0.5], ["F", "24e", 0.2576, 0, 0]], "relaxed_in": "r²SCAN", "starting_structure": "a calculated one from the Materials Project"}, "ground_state": {"method": "r²SCAN", "program": "our DFT code", "energy_above_hull_meV_per_atom": 0, "magnetic_order": "none"}, "notes_on_the_results": {"notes": ["The highest energy at which Cs 5p holds most of the states is −3.93 eV, and the next band begins 1.55 eV above that."]}, "run_times": {"this_property": ["Our DFT code, r²SCAN single point with density of states (10 atoms, 5×5×5 k-mesh, 11×11×11 k-mesh for the density of states): 7 s on 16 vCPUs (AMD EPYC)."]}}